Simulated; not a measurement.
{"film": "hydrogenated amorphous silicon carbonitride (SiCN:H) with 39% H", "guest": "Li", "method": "Plane-wave PAW DFT in our DFT code, at Γ, in fixed periodic cells with one added atom of the guest. Many starts were proposed by a learned potential, and r²SCAN found every structure here, with a cutoff of 330 eV, coarse grids and a held total spin. Energies are single points at those structures, with a free spin and the program's search for lower electronic states, in r²SCAN, r²SCAN+rVV10 and PBEsol at 570 eV, and in HSE06 and DD-PBE0 at 510 eV. (The cutoffs are smooth, and the program's warnings quote their upper ends, 10% higher.) Another method may prefer another site, spin or path than r²SCAN's. DD-PBE0 is PBE0 with 1/ε∞ of exact exchange, here 0.3. A full shell with a wide gap was tested for a magnetic state only in r²SCAN. There is no spin–orbit coupling, and no thermal or zero-point term. A cell's highest filled and lowest empty Kohn–Sham levels are given where they lie at the guest, shifted for its images, which can put them outside the gap.", "cells": "The film is modelled by 5 periodic cells, with no surface, which were chosen from 12 for a low energy and a wide gap. Each was built from chosen groups, with no dangling bond, by Wooten, Winer and Weaire's bond switching on our own rough springs, at a chosen 1.9 g/cm³, so its chemistry is assumed, and a deposited film has more defects. The learned potential PET-MAD-S 1.6 then relaxed each, with or without a brief anneal, and kept whichever of 50 or more local disturbances lowered it, and r²SCAN+rVV10 relaxed it to zero stress. This record uses 4 of them.", "check_against_measurements": "We found no measured energy of solution or charge level to check these against. Ten ions' bonds in silica, two silicate glasses and As₂Se₃ were a mean of 3.7% from those in X-ray absorption, and mostly too long, which missed our mark of 3%. The measured ions have compensating charges nearby, which these lack, and six are in a glass of another composition.", "known_errors": "Cells scatter by a median 0.14 eV, and in 10 trials another seed's first search moved the stablest energy by a mean of 0.15 eV (each about 6% of a typical one), and at worst by 0.65 eV. In cells four times as large, 9 energies at charge +1 moved by a mean of 0.02 eV (about 1%), 16 at +2 by 0.10 eV (2%), and 10 at higher charges by 0.25 eV (5%), and at worst by 0.53 eV. About a tenth of charged sites have a potential that is centred away from the guest, and can be further off. VASP's r²SCAN, at the same structures, differed from 21 energies of solution by a mean of 0.04 eV (1.5%). A search twice as hard found a site over 0.1 eV lower for 16 of 81 charges, and ended that much higher for 3. Real films have rarer and deeper sites, and other defects, than a few small cells do, and their density may differ.", "film_alone": {"atoms_in_a_cell": {"Si": 36, "N": 22, "C": 28, "H": 54}, "density_g_per_cm3": 1.89, "r²SCAN_permittivity_at_Γ_as_a_median_of_three_cells": {"static": 4.92, "optical": 3.31}, "gap_at_Γ_eV": {"r²SCAN": 4.04, "r²SCAN+rVV10": 3.95, "PBEsol": 3.52, "HSE06": 4.76, "DD-PBE0": 5.89}}, "definitions": "An energy of solution is that of moving one atom from its own crystal (bcc Li, relaxed in each semilocal method on a dense mesh), or from the vacuum, to the lowest site found in a cell. Any electrons go to or from the middle of that method's gap. A real contact sets another Fermi level, and each eV higher adds the charge × 1 eV, so a negative energy needn't mean that the metal dissolves. A charge is the whole cell's, and needn't be the guest's oxidation state. Its images are corrected by Kumagai and Oba's scheme. Charges from 0 to +1 were tried. A learned potential relaxed over 100 starts in a cell, in its voids and its bonds, and at each charge r²SCAN relaxed the lowest few and some others. The guest replaces no atom, so a slow reaction with the film could end lower. A charge has values only if r²SCAN leaves no loose electron, hole or spin in the film in at least half of the cells, though the film's own bonds may take up or give a pair of electrons. A level under 0 or over the gap lies in a band. Two of the film's atoms count as bonded up to 0.33 Å over their covalent radii's sum, unless both are Si, Ge, B or P and they share two or more N, O or C neighbours. A bond is listed as broken or made only if their distance also changes by over 0.5 Å, and a metal's contacts with metals, Si or Ge aren't listed.", "stablest_charge_at_mid-gap": {"r²SCAN": "+1", "r²SCAN+rVV10": "+1", "PBEsol": "+1", "HSE06": "+1", "DD-PBE0": "+1"}, "its_mean_energy_of_solution_eV": {"from_its_crystal": {"r²SCAN": -0.51, "r²SCAN+rVV10": -0.59, "PBEsol": -0.57}, "from_the_free_atom": {"r²SCAN": -2.09, "r²SCAN+rVV10": -2.21, "PBEsol": -2.25, "HSE06": -2.21, "DD-PBE0": -2.26}}, "references'_moments_μB": {"the_free_atom": 1.0}, "mean_charge_levels_over_the_valence_edge_eV": {"r²SCAN": {"+1/0": 2.74}, "r²SCAN+rVV10": {"+1/0": 2.72}, "PBEsol": {"+1/0": 2.67}, "HSE06": {"+1/0": 3.4}, "DD-PBE0": {"+1/0": 4.02}}, "methods_agree_on": {"the_stablest_charge": true, "the_sign_from_its_crystal": true, "the_sign_from_the_free_atom": true}, "by_charge": {"0": {"mean_from_its_crystal_eV": {"r²SCAN": 0.2, "r²SCAN+rVV10": 0.15, "PBEsol": 0.34}, "mean_from_the_free_atom_eV": {"r²SCAN": -1.37, "r²SCAN+rVV10": -1.47, "PBEsol": -1.34, "HSE06": -1.18, "DD-PBE0": -1.18}, "r²SCAN_lowest_sites": {"cell 1": {"from_its_crystal_eV": 0.61, "film's_bonds_changed": "none", "neighbours_Å": "N 2.03, N 2.08, N 2.09", "guest's_Bader_charge_e": 0.9, "cell's_moment_μB": 1.0, "guest's_Hirshfeld_moment_μB": 0.01, "atoms_within_3.6_Å_of_the_guest_xyz": "N 1.74 -0.97 0.38; N 0.90 0.26 -1.86; N -1.34 -1.61 0.05; H 2.35 -0.16 0.53; Si 1.65 -1.42 -1.38; H -1.91 -1.53 0.90; H -1.74 0.18 2.15; H -1.64 2.63 -0.27; H -1.81 1.13 -2.26; Si -0.18 -0.40 -3.13; Si -0.43 -3.14 0.23; Si -2.40 -1.65 -1.37; H 0.50 2.77 1.68; Si 1.98 -2.17 1.63; N -1.25 -1.74 -2.66; C 0.85 -3.20 -1.15; H -3.20 -0.41 -1.41; Si 1.89 1.56 -2.55"}, "cell 2": {"from_its_crystal_eV": 0.38, "film's_bonds_changed": {"broken": {"Si–N": 1}}, "neighbours_Å": "N 1.89, N 1.92, N 1.96, H 2.07", "guest's_Bader_charge_e": 0.88, "cell's_moment_μB": 1.0, "guest's_Hirshfeld_moment_μB": 0.01, "highest_filled_level": {"over_the_film's_valence_edge_eV": 0.73, "share_on_the_guest": 0.0}, "lowest_empty_level": {"over_the_film's_valence_edge_eV": 3.07, "share_on_the_guest": 0.0}, "atoms_within_3.6_Å_of_the_guest_xyz": "N 0.73 1.71 0.38; N 0.73 -0.09 -1.77; N -1.94 0.23 -0.12; H 0.49 -1.92 0.59; H -2.47 -0.62 0.01; C -0.17 -2.13 1.44; H 0.36 -0.75 -2.46; H -1.21 -2.10 1.10; Si 2.34 -0.60 -1.31; Si -2.07 1.12 1.47; Si 0.85 1.69 2.02; H -1.13 -2.17 -1.36; Si 0.42 1.56 -2.32; N 2.72 -0.74 0.37; C -0.65 0.69 2.72; N -1.11 2.18 -1.83; H 2.55 -1.65 0.77; Si -2.47 1.17 -1.55; Si -0.08 -1.08 2.99; H -1.28 3.09 0.43; Si 1.49 3.04 -0.27; H 0.02 -3.17 1.70"}, "cell 3": {"from_its_crystal_eV": 0.41, "film's_bonds_changed": {"broken": {"Si–N": 1}}, "neighbours_Å": "N 1.95, H 2.05, N 2.11, N 2.14", "guest's_Bader_charge_e": 0.89, "cell's_moment_μB": 1.0, "atoms_within_3.6_Å_of_the_guest_xyz": "N 0.09 -1.52 1.23; H 0.54 0.35 -1.94; N -1.59 1.38 0.12; N 2.05 -0.52 -0.33; H 1.20 1.88 0.07; H 2.26 0.19 0.37; Si 1.51 -1.97 0.49; C 0.25 -0.33 -2.74; C 0.92 2.50 -0.78; Si 0.10 -0.76 2.69; Si -0.97 2.35 -1.20; C 0.18 1.08 2.61; H 1.13 1.43 2.18; Si -2.89 0.22 -0.25; H -2.19 -1.51 1.23; Si -1.19 2.05 1.78; N -2.43 -0.65 -1.72; Si 0.36 -2.16 -2.33; C -3.05 -0.82 1.29; C 1.16 -3.11 -0.91; Si -1.57 0.11 -3.09"}, "cell 4": {"from_its_crystal_eV": -0.59, "film's_bonds_changed": {"broken": {"Si–C": 1}}, "neighbours_Å": "H 2.04, N 2.13, N 2.14, N 2.15", "guest's_Bader_charge_e": 0.89, "cell's_moment_μB": 1.0, "atoms_within_3.6_Å_of_the_guest_xyz": "H 0.44 1.87 0.70; N 1.50 -1.45 -0.44; N -1.80 -0.75 -0.89; N -0.79 -1.15 1.64; H 0.74 1.29 -1.96; H -1.61 1.77 -1.02; H 2.32 -1.23 0.11; Si -1.69 -2.01 0.38; Si -2.57 0.81 -0.34; H 2.59 0.09 0.96; Si 0.84 -1.45 2.22; Si 1.04 1.57 2.05; C 2.05 0.02 1.90; Si 1.78 -0.97 -2.07; C 1.74 0.89 -2.17; Si -1.61 0.13 2.66; H 2.44 1.37 -1.48; C -2.61 1.03 1.47; Si -1.43 -1.16 -2.59; Si 1.05 -3.09 0.02; N -0.67 -3.29 -0.17; C 0.39 -1.82 -2.90; C -0.18 1.20 3.33"}}}, "+1": {"mean_from_its_crystal_eV": {"r²SCAN": -0.51, "r²SCAN+rVV10": -0.59, "PBEsol": -0.57}, "mean_from_the_free_atom_eV": {"r²SCAN": -2.09, "r²SCAN+rVV10": -2.21, "PBEsol": -2.25, "HSE06": -2.21, "DD-PBE0": -2.26}, "r²SCAN_lowest_sites": {"cell 1": {"from_its_crystal_eV": -0.68, "charge_correction_in_that_eV": 0.32, "film's_bonds_changed": "none", "neighbours_Å": "N 2.02, N 2.15, N 2.44", "guest's_Bader_charge_e": 0.9, "cell's_moment_μB": 0, "atoms_within_3.6_Å_of_the_guest_xyz": "N 0.78 -1.21 1.41; N 1.46 0.78 -1.37; H -0.30 1.41 1.80; H 0.93 2.13 0.71; N -2.10 -1.21 -0.30; H -1.65 1.81 -0.90; N 1.29 -1.91 -1.29; Si 0.94 -2.60 0.25; C 0.44 2.20 1.68; H -2.76 -0.56 0.14; Si -2.02 -0.47 -1.95; H 2.00 1.63 -1.21; Si 2.52 -0.64 -1.24; N -0.48 -0.56 -2.80; Si 0.58 0.83 -2.90; C -2.39 1.31 -1.53; Si 2.41 -0.71 1.96; Si -0.16 -1.83 2.79; Si -2.12 -2.64 0.76; Si 0.39 -2.08 -2.78; C 3.41 -0.79 0.38; H -0.09 3.15 1.70; H -2.42 -0.96 2.47"}, "cell 2": {"from_its_crystal_eV": -0.36, "charge_correction_in_that_eV": 0.35, "film's_bonds_changed": "none", "neighbours_Å": "N 1.92, N 1.92, H 1.98, H 2.02, H 2.16", "guest's_Bader_charge_e": 0.89, "cell's_moment_μB": 0, "atoms_within_3.6_Å_of_the_guest_xyz": "N -1.41 1.17 0.57; N 1.28 1.01 -1.01; H -0.99 -1.63 -0.52; H 1.17 -0.85 1.41; H 0.32 -1.27 -1.71; H -0.58 -1.09 1.82; H -2.10 0.43 0.73; C -0.73 -1.54 -1.58; H 1.59 0.53 -1.85; C 0.45 -1.16 2.18; Si 2.62 1.30 0.07; Si -1.94 2.18 -0.80; Si 0.93 2.68 -1.59; N 1.76 2.53 1.04; H 0.63 -2.21 2.36; H -0.82 -2.57 -1.95; Si -1.46 2.05 2.17; Si -2.02 -0.58 -2.59; N -0.57 3.22 -0.97; H 3.13 -0.63 1.53; C -2.05 1.33 -2.56; N 3.38 0.29 1.19"}, "cell 3": {"from_its_crystal_eV": -0.35, "charge_correction_in_that_eV": 0.36, "film's_bonds_changed": "none", "neighbours_Å": "N 2.00, N 2.13", "guest's_Bader_charge_e": 0.92, "cell's_moment_μB": 0, "atoms_within_3.6_Å_of_the_guest_xyz": "N 1.31 -0.50 -1.43; N -1.36 -0.11 1.64; H 1.66 0.08 1.44; H 1.11 2.05 0.54; H -2.15 0.26 1.10; C 2.30 -0.73 1.08; H -1.60 -2.18 0.22; Si -1.50 -1.88 1.68; Si 2.91 -0.35 -0.62; Si 1.53 -2.45 1.26; Si 1.34 0.44 -2.89; Si 1.75 -2.21 -1.70; C 1.72 2.91 0.26; N 1.22 -3.15 -0.35; N 1.46 2.01 -2.37; H -0.47 3.33 -0.97; Si -1.35 0.75 3.19; C 0.04 -2.61 2.42"}, "cell 4": {"from_its_crystal_eV": -0.67, "charge_correction_in_that_eV": 0.32, "film's_bonds_changed": "none", "neighbours_Å": "H 2.06, N 2.12, N 2.17, N 2.19", "guest's_Bader_charge_e": 0.9, "cell's_moment_μB": 0, "atoms_within_3.6_Å_of_the_guest_xyz": "H 0.44 1.86 0.75; N 1.49 -1.45 -0.39; N -0.83 -1.08 1.69; N -1.89 -0.77 -0.80; H 0.74 1.30 -1.87; H -1.64 1.72 -0.53; H 2.32 -1.24 0.16; Si -1.71 -2.03 0.45; H 2.56 0.10 0.96; Si 0.83 -1.43 2.26; Si -2.71 0.73 -0.17; C 2.06 0.02 1.92; Si 1.06 1.57 2.09; Si 1.78 -0.95 -2.02; C 1.74 0.90 -2.10; Si -1.45 -1.16 -2.52; H 2.45 1.38 -1.42; Si 1.06 -3.09 0.07; Si -1.65 0.12 2.81; N -0.67 -3.28 -0.11; C 0.39 -1.80 -2.84; C -0.18 1.20 3.37"}}}}, "doubts": ["Some of these results are doubtful; see the notes after them."], "notes_on_the_results": {"doubts": ["At charge 0 in cell 1, in r²SCAN, r²SCAN+rVV10, PBEsol, HSE06 and DD-PBE0, an electron lies in the film, away from the guest.", "At charge 0 in cell 4, in r²SCAN, r²SCAN+rVV10, PBEsol, HSE06 and DD-PBE0, much of the spin lies in the film, away from the guest.", "At charge 0 in cell 4, the film ends 0.07 eV lower in r²SCAN once the guest is taken out again, and that gain isn't counted.", "At charge +1 in cell 4, the film ends 0.07 eV lower in r²SCAN once the guest is taken out again, and that gain isn't counted."]}, "run_times": ["the guest's starting places, by geometry alone, 4 runs: 12 to 13 s each on 4 vCPUs (AMD EPYC).", "relaxations with a learned potential, and not DFT, 16 runs (141 atoms): 6 to 39 s each on one shared H100.", "relaxations at each charge, in r²SCAN at the searches' cutoff, in our DFT code, 4 runs (141 atoms): 476 to 932 s each on 8 vCPUs (AMD EPYC).", "single points in r²SCAN, then r²SCAN+rVV10, then PBEsol, with the search for lower states, in our DFT code, 12 runs (140 to 141 atoms): 51 to 314 s each on 8 vCPUs (AMD EPYC, Intel Xeon).", "single points in HSE06, then DD-PBE0, with the search for lower states, in our DFT code, 12 runs (140 to 141 atoms): 12 to 33 s each on one H200.", "relaxations of the film with the guest taken out, in r²SCAN at the searches' cutoff, in our DFT code, 4 runs (140 atoms): 166 to 280 s each on 4 vCPUs (AMD EPYC).", "single points in r²SCAN, with the search for lower states, in our DFT code (140 atoms): 96 s on 8 vCPUs (AMD EPYC).", "the free atom in r²SCAN, in our DFT code (1 atoms): 29 s on 8 vCPUs (AMD EPYC).", "the free atom in r²SCAN+rVV10, in our DFT code (1 atoms): 35 s on 8 vCPUs (AMD EPYC).", "the free atom in PBEsol, in our DFT code (1 atoms): 17 s on 8 vCPUs (AMD EPYC).", "the free atom in HSE06, in our DFT code (1 atoms): 22 s on 8 vCPUs (AMD EPYC).", "the free atom in DD-PBE0, in our DFT code (1 atoms): 23 s on 8 vCPUs (AMD EPYC).", "the guest's own crystal, relaxed in r²SCAN, in our DFT code (1 atoms): 8 s on 8 vCPUs (AMD EPYC).", "the guest's own crystal, relaxed in r²SCAN+rVV10, in our DFT code (1 atoms): 10 s on 8 vCPUs (AMD EPYC).", "the guest's own crystal, relaxed in PBEsol, in our DFT code (1 atoms): 7 s on 8 vCPUs (AMD EPYC)."]}